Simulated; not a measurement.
{"formula": "Ti4NiRu", "space_group": "P4/mmm", "property": "relaxed structure and formation energy", "method": {"name": "r²SCAN", "program": "dft", "known_error": "On alloys and other crystals with few anions or none in our tests, it missed measured formation enthalpies by 0.05 eV per atom and volumes by 1.5% on average. Its competing phases and elements may have used any of our builds. Put on one zero, their energies agreed within 0.13 meV per atom in nine of ten, but about one magnetic run in fifty ended in another state."}, "notes": ["A learned potential took the relaxation's first steps, and DFT finished it. No distortion of lower symmetry was looked for, except any that an order of spins or orbitals brings, so the crystal may be unstable against one.", "The hull is built from a list of measured and predicted phases of these elements, in the same method. Most of those were relaxed by a learned potential and then loosely by DFT, which in a few left the potential's cell as it was.", "In our tests the cohesive energies of 22 transition metals missed by 0.4 eV per atom on average, and a compound carries its elements' errors in proportion.", "The states at the Fermi level are averaged over about 0.1 eV.", "A label such as Ti1 counts that element's sites, in the structure's order.", "The formation energy is relative to ω-Ti (lower in r²SCAN than its usual form), ferromagnetic fcc Ni and hcp Ru.", "Our list of phases has no other structure of this formula, so none was compared."], "values": {"formation_energy_eV_per_atom": -0.411, "energy_above_hull_meV_per_atom": 17, "cohesive_energy_eV_per_atom": 5.36, "band_gap_eV": 0.0, "states_at_fermi_level_per_eV_per_atom": 0.77, "unenhanced_sommerfeld_coefficient_mJ_per_K2_per_mol_of_atoms": 1.82, "density_g_per_cm3": 6.57, "volume_Å3_per_atom": 14.8, "magnetic_order": "none", "dimensions_of_bonding": 3, "is_polar": false, "nearest_neighbours_Å": {"Ti–Ni": 2.62, "Ti–Ru": 2.64}, "neighbours": {"Ti1": "4 Ru at 2.64 Å and 9 Ti (4 at 2.79, 4 at 3.04 and 1 at 3.05 Å)", "Ti2": "4 Ni at 2.62 Å, 9 Ti (4 at 2.79, 1 at 2.98 and 4 at 3.04 Å) and 1 Ru at 3.30 Å", "Ni": "8 Ti at 2.62 Å and 4 Ni at 3.04 Å", "Ru": "10 Ti (8 at 2.64 and 2 at 3.30 Å) and 4 Ru at 3.04 Å"}, "lowest_mixture_of_other_formulas": [{"formula": "Ti2Ni", "space_group": "Fd-3m", "share_of_atoms": 0.5, "formation_energy_eV_per_atom": -0.28, "structure_is_from": "the Materials Project"}, {"formula": "Ti3Ru2", "space_group": "I4/mmm", "share_of_atoms": 0.333, "formation_energy_eV_per_atom": -0.688, "structure_is_from": "our own calculations"}, {"formula": "Ti4Ru", "space_group": "R-3m", "share_of_atoms": 0.167, "formation_energy_eV_per_atom": -0.348, "structure_is_by_analogy": true}], "energy_above_that_mixture_meV_per_atom": 17}, "structure": {"cell": {"a": 3.044, "c": 9.584}, "sites": [["Ti", "2g", 0, 0, 0.3407], ["Ti", "2h", 0.5, 0.5, 0.1553], ["Ni", "1a", 0, 0, 0], ["Ru", "1d", 0.5, 0.5, 0.5]], "relaxed_in": "r²SCAN", "before_relaxation": {"source": "a calculated one from the Alexandria database", "space_group": "P4/mmm", "cell": {"a": 3.054, "c": 9.663}, "sites": [["Ti", "2g", 0, 0, 0.3399], ["Ti", "2h", 0.5, 0.5, 0.156], ["Ni", "1a", 0, 0, 0], ["Ru", "1d", 0.5, 0.5, 0.5]]}}, "notes_on_the_results": {"notes": ["No lower state came from starting with parallel or opposed spins."]}, "run_times": {"relaxation_and_ground_state": ["The learned potential PET-OMat, first guess at the structure, which DFT may not use (6 atoms): 10 s on 4 vCPUs (AMD EPYC).", "r²SCAN single point, 20 runs: from 6 s (6 atoms, 384 k-points, light settings) to 32 s (12 atoms, 200 k-points, spin-polarised, light settings) on 4 vCPUs (AMD EPYC), summing to 4.7 min.", "r²SCAN relaxation (6 atoms, 432 k-points, 5 steps): 14 s on 4 vCPUs (AMD EPYC).", "r²SCAN relaxation (6 atoms, 972 k-points, 4 steps): 9 s on 16 vCPUs (AMD EPYC).", "r²SCAN single point with band energies (6 atoms, 486 k-points, bands at 234 k-points): 17 s on 4 vCPUs (AMD EPYC).", "Together these used 24 vCPU-minutes."]}}